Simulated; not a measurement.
{"formula": "Zr3NiIr2GaAl2", "space_group": "Amm2", "property": "orbital make-up of the electronic states", "method": {"name": "r²SCAN, with Löwdin's projections of the states", "program": "our DFT code", "known_error": "In our tests on 61 crystals, our DFT code and VASP agreed within 0.05 eV on a centre and 1 point on a share nine times in ten, but another choice of orbitals often changes a share by 10 to 60% of itself, and typically moves a centre by 0.1 eV, or by 0.3 for an early metal's d and 0.7 for a metal's p."}, "notes": ["Our DFT code projects the states on free atoms' orbitals, made orthogonal by Löwdin's method, and our own script averages over energy, so counts and shares are approximate.", "A shell's centre is the mean energy of the middle 80% of its filled states, over all its element's atoms, and its marks are the means around their 10% and 90% points. Its count includes its share of the bonds, so a formally empty shell has one too.", "Energies are from the Fermi level, and states are counted down to −12 eV, or −17 for Zr 4d, Ga 4s, Ga 4p and Al 3p. A shell may have gaps between its marks, so its centre is a mean and needn't be a level. Weight in a distant band can pull a mark far out, and the centre too.", "Densities of states are of both spins, and are converged to about 5%, except beside narrow peaks and in dips. Those at the Fermi level are averaged over about 0.1 eV, so beside a steep edge they take in its tail.", "The rest of the states lies in shells that aren't named, such as most elements' outer s, or in no orbital, as between the atoms. Most metals' empty p shells aren't projected on, so their neighbours' counts and shares take in part of that weight.", "These states are calculated without spin–orbit coupling, which would split Ir 5d."], "structure": {"cell": {"a": 3.458, "b": 12.253, "c": 7.122}, "sites": [["Zr", "2a", 0, 0, 0], ["Zr", "4d", 0, 0.2002, 0.3921], ["Ni", "2a", 0, 0, 0.5944], ["Ir", "4e", 0.5, 0.1685, 0.0907], ["Ga", "2b", 0.5, 0, 0.3445], ["Al", "4e", 0.5, 0.1231, 0.7193]], "relaxed_in": "r²SCAN", "starting_structure": "a calculated one from the Open Quantum Materials Database"}, "values": {"filled_shells": {"Zr 4d": {"electrons_per_atom": 3.0, "centre_eV": -2.77, "lower_mark_eV": -5.5, "upper_mark_eV": -0.5}, "Ni 3d": {"electrons_per_atom": 8.9, "centre_eV": -2.24, "lower_mark_eV": -3.3, "upper_mark_eV": -1.2}, "Ir 5d": {"electrons_per_atom": 8.0, "centre_eV": -3.26, "lower_mark_eV": -4.6, "upper_mark_eV": -1.6}, "Ga 4s": {"electrons_per_atom": 1.2, "centre_eV": -6.99, "lower_mark_eV": -9.0, "upper_mark_eV": -2.6}, "Ga 4p": {"electrons_per_atom": 2.4, "centre_eV": -3.12, "lower_mark_eV": -6.4, "upper_mark_eV": -0.5}, "Al 3p": {"electrons_per_atom": 2.3, "centre_eV": -3.16, "lower_mark_eV": -6.4, "upper_mark_eV": -0.5}}, "states_at_the_fermi_level_per_eV_per_atom": 0.41, "mean_states_per_eV_per_atom_in_ranges_from_the_fermi_level": {"−1.5 to 0 eV": 0.61, "−0.3 to 0 eV": 0.4, "0 to 0.3 eV": 0.44, "0 to 1.5 eV": 0.51}, "shares_at_the_fermi_level_percent": {"Zr 4d": 38, "Ir 5d": 21, "Al 3p": 15, "Ga 4p": 8, "Ni 3d": 8, "Ga 4s": 1, "the rest": 10}, "states_at_the_fermi_level_per_eV_per_atom_of_its_element": {"Zr 4d": 0.47, "Ni 3d": 0.29, "Ir 5d": 0.38, "Ga 4s": 0.022, "Ga 4p": 0.3, "Al 3p": 0.27}}, "ground_state": {"method": "r²SCAN", "program": "our DFT code", "energy_above_hull_meV_per_atom": 19, "magnetic_order": "none"}, "notes_on_the_results": {"notes": ["Within 1.5 eV of the Fermi level the density of states, per eV and atom and averaged over about 0.1 eV, is highest (0.95) at the upper end of that range. Within 1.5 eV of the Fermi level it is lowest (0.19) at +0.45 eV."]}, "run_times": {"this_property": ["Our DFT code, r²SCAN single point with density of states (9 atoms, 360 k-points, 2,299-point k-mesh for the density of states): 44 s on 16 vCPUs (AMD EPYC)."]}}